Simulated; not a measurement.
{"formula": "ThP4O12", "space_group": "P-1", "property": "elastic stiffness", "method": {"name": "r²SCAN, from the stresses under strains of about 1% with the atoms relaxed, at 0 K", "program": "dft", "known_error": "In our tests of r²SCAN on semiconductors and insulators without moments, the bulk modulus was typically 6% from the measured one (167 crystals), and the shear modulus 4%, mostly too high (57)."}, "notes": ["The constants are the independent ones, in Voigt's notation, with x along a and y in the plane of a and b.", "The first three moduli are a polycrystal's, as Hill's means of Reuss's and Voigt's bounds, and they give the sound speeds and the Debye temperature. The hydrostatic bulk modulus is a single crystal's, in the limit of zero pressure. The minimum conductivity is Cahill's estimate of what vibrations alone would carry in the same solid fully disordered, at high temperature, and isn't the crystal's.", "An elastically stable crystal can still have unstable vibrations.", "The values leave out spin–orbit coupling.", "The remaining notes are on the crystal's structure and ground state.", "The gap in r²SCAN is typically 20 to 30% too narrow, by our tests.", "With spin–orbit coupling a gap in r²SCAN is usually too narrow, so it needn't be nearer the real one than the gap without."], "caution": "The crystal's structure or ground state is in some doubt; see the notes after the results.", "structure": {"cell": {"a": 8.272, "b": 8.814, "c": 14.698, "alpha": 78.44, "beta": 74.81, "gamma": 62.29}, "sites": [["Th", "2i", 0.0926, 0.1609, 0.1098], ["Th", "2i", 0.3726, 0.3268, 0.3921], ["P", "2i", 0.1124, 0.3522, 0.6413], ["P", "2i", 0.1196, 0.0784, 0.3687], ["P", "2i", 0.2347, 0.7459, 0.4952], ["P", "2i", 0.2485, 0.0133, 0.7432], ["P", "2i", 0.2662, 0.7224, 0.0204], ["P", "2i", 0.303, 0.469, 0.7463], ["P", "2i", 0.3768, 0.3744, 0.1231], ["P", "2i", 0.3969, 0.134, 0.8671], ["O", "2i", 0.0742, 0.4979, 0.3468], ["O", "2i", 0.0904, 0.7917, 0.5936], ["O", "2i", 0.0924, 0.2011, 0.7173], ["O", "2i", 0.1343, 0.0668, 0.267], ["O", "2i", 0.1296, 0.5945, 0.8004], ["O", "2i", 0.1291, 0.9003, 0.4232], ["O", "2i", 0.1549, 0.9243, 0.8179], ["O", "2i", 0.1616, 0.6765, 0.9708], ["O", "2i", 0.1653, 0.8834, 0.0684], ["O", "2i", 0.2013, 0.2873, 0.5461], ["O", "2i", 0.2197, 0.3574, 0.1021], ["O", "2i", 0.2246, 0.1769, 0.9417], ["O", "2i", 0.2438, 0.5886, 0.4671], ["O", "2i", 0.2544, 0.1226, 0.3934], ["O", "2i", 0.2592, 0.3863, 0.6745], ["O", "2i", 0.3568, 0.5665, 0.096], ["O", "2i", 0.3578, 0.9284, 0.6544], ["O", "2i", 0.3844, 0.0541, 0.7825], ["O", "2i", 0.4098, 0.745, 0.5042], ["O", "2i", 0.4097, 0.3063, 0.8143], ["O", "2i", 0.4137, 0.3222, 0.2207], ["O", "2i", 0.421, 0.9806, 0.1052], ["O", "2i", 0.445, 0.5276, 0.6896], ["O", "2i", 0.4432, 0.7341, 0.9504]], "relaxed_in": "r²SCAN", "starting_structure": "a calculated one from the Materials Project"}, "values": {"bulk_modulus_GPa": 49.7, "shear_modulus_GPa": 36.1, "young_modulus_GPa": 87.2, "poisson_ratio": 0.21, "elastically_stable": true, "elastic_constants_GPa": {"C11": 92.7, "C12": 24.7, "C13": 16.4, "C22": 104, "C23": 38.0, "C33": 102, "C44": 34.1, "C55": 41.6, "C66": 35.4, "C14": -7.1, "C15": -7.4, "C16": -0.9, "C24": -4.9, "C25": -0.8, "C26": 0.4, "C34": 0.1, "C35": -4.9, "C36": 0.7, "C45": -1.9, "C46": 0.2, "C56": 7.1}, "density_g_per_cm3": 3.99, "hydrostatic_bulk_modulus_GPa": 48.7, "bulk_modulus_bounds_GPa": [48.7, 50.7], "shear_modulus_bounds_GPa": [35.4, 36.8], "universal_anisotropy_index": 0.25, "bulk_over_shear_modulus": 1.38, "young_moduli_along_x_y_z_GPa": [83.9, 85.6, 86.6], "linear_compressibilities_along_x_y_z_per_TPa": [8.62, 5.3, 6.59], "longitudinal_sound_speed_km_per_s": 4.95, "transverse_sound_speed_km_per_s": 3.01, "mean_sound_speed_km_per_s": 3.32, "debye_temperature_K": 416, "minimum_lattice_thermal_conductivity_W_per_m_K": 1.1}, "measured": ["Measured on Th(PO3)4 (orthorhombic): density 4.08 g/cm³ (289 K)."], "ground_state": {"method": "r²SCAN", "program": "dft", "energy_above_hull_meV_per_atom": 0, "magnetic_order": "none"}, "notes_on_the_results": {"notes": ["The remaining notes are on the crystal's structure and ground state.", "The ground state's band edges weren't searched for again with spin–orbit coupling, so its gap with that may be too wide."]}, "run_times": {"this_property": ["r²SCAN relaxation in a fixed cell for the elastic constants, 13 runs (68 atoms, 24 k-points): from 45 s (3 steps) to 3.1 min (7 steps) on 16 vCPUs (Intel Xeon), summing to 26 min."]}}